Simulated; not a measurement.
{"formula": "Sb2Se3", "space_group": "R-3c", "property": "refractive index and optical absorption", "method": {"name": "r²SCAN+rVV10 by independent particles, moved to HSE06's gap, without excitons, local fields, phonons or spin–orbit coupling", "program": "dft", "known_error": "In our tests on 54 crystals with direct gaps over 1.2 eV, it missed the refractive index measured below the gap by 3% on average, while Abbe numbers were about a quarter too high, and absorption near the edge was often only half the measured."}, "notes": ["If p, d or f levels of Sb form a band edge, spin–orbit coupling mixes them, which can shrink the spread between polarisations.", "Coordinates of k are in the reciprocal axes of the conventional cell.", "The remaining notes are on the crystal's structure and ground state.", "The ground state's two gaps alone don't show whether spin–orbit coupling has inverted the bands."], "caution": "Some of these results are doubtful; see the notes after them.", "values": {"refractive_index_at_long_wavelengths": 4.43, "electronic_permittivity": 19.6, "refractive_index_at_589_nm": 5.21, "refractive_index_at_589_nm_by_polarisation": {"across c": 5.14, "along c": 5.39}, "birefringence_at_long_wavelengths": 0.194, "birefringence_at_589_nm": 0.248, "abbe_number": null, "onset_of_direct_absorption_at_1_per_μm_eV": 0.65, "onset_above_band_gap_eV": 0.32, "onset_of_direct_absorption_at_10_per_μm_eV": 1.36, "direct_absorption_at_589_nm_per_μm": 51, "efficiency_of_an_ideal_solar_cell_0.5_μm_thick_by_direct_absorption_percent": 5.8}, "measured": ["Measured on Sb2Se3 (Sb2S3 type, Pnma): electronic permittivity 15.1 (single crystal, along c, 90 K, infrared reflectivity).", "Measured on Sb2Se3 (Sb2S3 type, Pnma): electronic permittivity 15.1 (single crystal, along c, 300 K, infrared reflectivity).", "Measured on Sb2Se3 (Pnma): electronic permittivity 13.7 (along a, 300 K, infrared reflectance).", "Measured on Sb2Se3 (amorphous): refractive index 3.285 (at 1550 nm, ellipsometry).", "Measured on Sb2Se3 (amorphous): refractive index 4.013 (at 633 nm, ellipsometry).", "Measured on Sb2Se3 (Pnma): refractive index 4.05 (at 1550 nm, crystalline state, ellipsometry).", "Measured on Sb2Se3 (amorphous): refractive index 3.66 (at 800 nm, ellipsometry).", "Measured on Sb2Se3 (Pnma): refractive index 5.132 (at 633 nm, crystalline state, ellipsometry)."], "structure": {"cell": {"a": 7.324, "c": 19.223}, "sites": [["Sb", "12c", 0, 0, 0.1577], ["Se", "18e", 0.2922, 0, 0.25]], "relaxed_in": "r²SCAN+rVV10", "starting_structure": "a calculated one from the Alexandria database"}, "ground_state": {"method": "r²SCAN+rVV10", "program": "dft", "energy_above_hull_meV_per_atom": 115, "magnetic_order": "none"}, "notes_on_the_results": {"notes": ["Every transition is moved up by 0.23 eV, which makes the least direct gap 0.63 eV, as in HSE06. The band gap in HSE06 is 0.34 eV, and without phonons nothing is absorbed between the two.", "The transition across r²SCAN+rVV10's least direct gap, at a point near k = (0, 0.01, 0.45), is allowed: its Kane energy 2|p|²/m is 1.77 eV, as a mean over polarisations (2.7 across c and 0.01 along c). That is summed over the 2 transitions within about 0.03 eV of the lowest.", "Some polarisation reaches 1 per μm at 0.64 eV, and at 0.79 eV all of them do, a spread of 0.15 eV. By axis, it is first reached at 0.64 eV across c and 0.79 eV along c.", "Up to 8 eV, the mean ε₂, smoothed, has peaks of 25 at 2.2 eV and 28 at 2.9 eV.", "Light of 589 nm lies above the direct gap, so the index there is the real part of a complex one, which we haven't tested and which can change fast with the wavelength. The mean index doesn't rise from 656 nm to 486, where it is 5.23 and 4.37, so it has no Abbe number.", "Sunlight (AM1.5G) offers 68.2 mA/cm² above the band gap of 0.34 eV, of which a film 500 nm thick on a mirror, with no reflection at its front, absorbs 60.2 by direct transitions. With only the radiative loss of a perfect absorber with that gap, a film's efficiency would be 5.8%.", "Spin–orbit coupling, which is left out, narrows the least direct gap by 0.22 eV, and may move the onsets by as much. A solar cell's efficiency could be far from this one.", "The onsets share the error of HSE06's gap. In our tests on 27 semiconductors to which it gave under 1 eV, HSE06 missed the measured gap by 0.2 eV on average.", "The remaining notes are on the crystal's structure and ground state.", "The crystal lies 115 meV per atom above another structure of this formula, a measured one (COD 1537807) in space group Pnma, whose strongest bonds, judged by their lengths, form chains.", "In r²SCAN+rVV10, a gap as narrow as this crystal's is often half the real one, or less."]}, "run_times": {"this_property": ["HSE06 single point with band energies, 4 runs (10 atoms, 4×4×4 k-mesh): from 42 s (bands at 4 k-points) to 53 s (bands at 11 k-points) on 16 vCPUs (AMD EPYC), summing to 3.1 min.", "r²SCAN+rVV10 single point with independent-particle optics, 2 runs (10 atoms, 5×5×5 k-mesh): 27 s (1 k-point for the optics, 14 empty bands) and 11 min (53 empty bands) on 4 vCPUs (AMD EPYC).", "Together these used 96 vCPU-minutes."]}}